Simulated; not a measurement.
{"formula": "Sr2AuIn6", "space_group": "P-3m1", "property": "orbital make-up of the electronic states", "method": {"name": "r²SCAN, with Löwdin's projections of the states", "program": "our DFT code", "known_error": "In our tests on 61 crystals, our DFT code and VASP agreed within 0.05 eV on a centre and 1 point on a share nine times in ten, but another choice of orbitals often changes a share by 10 to 60% of itself, and typically moves a centre by 0.1 eV, or by 0.3 for an early metal's d and 0.7 for a metal's p."}, "notes": ["Our DFT code projects the states on free atoms' orbitals, made orthogonal by Löwdin's method, and our own script averages over energy, so counts and shares are approximate.", "A shell's centre is the mean energy of the middle 80% of its filled states, over all its element's atoms, and its marks are the means around their 10% and 90% points. Its count includes its share of the bonds, so a formally empty shell has one too.", "Energies are from the Fermi level, and states are counted down to −12 eV, or −17 for In 5s and In 5p. A shell may have gaps between its marks, so its centre is a mean and needn't be a level. Weight in a distant band can pull a mark far out, and the centre too.", "Densities of states are of both spins, and are converged to about 5%, except beside narrow peaks and in dips. Those at the Fermi level are averaged over about 0.1 eV, so beside a steep edge they take in its tail.", "The rest of the states lies in shells that aren't named, such as most elements' outer s, or in no orbital, as between the atoms. Most metals' empty p shells aren't projected on, so their neighbours' counts and shares take in part of that weight.", "The empty d shell of Sr is projected on for the shares, and not for the counts.", "The d shell of Sr is wide enough to take in part of the neighbours' states, so its weight at the Fermi level can be too high.", "These states are calculated without spin–orbit coupling, which would split Au 5d and In 5p."], "values": {"filled_shells": {"Au 5d": {"electrons_per_atom": 9.6, "centre_eV": -4.76, "lower_mark_eV": -5.6, "upper_mark_eV": -3.8}, "In 5s": {"electrons_per_atom": 1.3, "centre_eV": -5.25, "lower_mark_eV": -8.3, "upper_mark_eV": -1.5}, "In 5p": {"electrons_per_atom": 2.2, "centre_eV": -2.72, "lower_mark_eV": -6.8, "upper_mark_eV": -0.4}}, "states_at_the_fermi_level_per_eV_per_atom": 0.45, "mean_states_per_eV_per_atom_in_ranges_from_the_fermi_level": {"−1.5 to 0 eV": 0.49, "−0.3 to 0 eV": 0.49, "0 to 0.3 eV": 0.45, "0 to 1.5 eV": 0.36}, "shares_at_the_fermi_level_percent": {"In 5p": 55, "Sr 4d": 24, "In 5s": 13, "Au 5d": 3, "the rest": 5}, "states_at_the_fermi_level_per_eV_per_atom_of_its_element": {"Sr 4d": 0.48, "Au 5d": 0.13, "In 5s": 0.087, "In 5p": 0.38}}, "structure": {"cell": {"a": 6.586, "c": 6.46}, "sites": [["Sr", "2d", "1/3", "2/3", 0.1452], ["Au", "1a", 0, 0, 0], ["In", "6i", 0.1732, 0.8268, 0.6784]], "relaxed_in": "r²SCAN", "starting_structure": "a calculated one from the Alexandria database"}, "ground_state": {"method": "r²SCAN", "program": "our DFT code", "energy_above_hull_meV_per_atom": 67, "magnetic_order": "none"}, "notes_on_the_results": {"notes": ["Within 1.5 eV of the Fermi level the density of states, per eV and atom and averaged over about 0.1 eV, is highest (0.53) at −0.50 eV. Within 1.5 eV of the Fermi level it is lowest (0.25) at +1.15 eV."]}, "run_times": {"this_property": ["Our DFT code, r²SCAN single point with density of states, 2 runs (9 atoms, 6×6×6 k-mesh, 1,440-point k-mesh for the density of states): 19 to 22 s each on 16 vCPUs (AMD EPYC).", "Of these, the runs added for the analysis of the shells (methods run: r²SCAN) used 5.9 vCPU-minutes.", "Of these, the runs added for the analysis of the Fermi level (methods run: r²SCAN) used 5.1 vCPU-minutes.", "A calculation may also rest on runs that weren't added for it."]}}